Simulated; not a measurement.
{"formula": "BaSiB2Se6", "space_group": "P1", "property": "relaxed structure and formation energy", "method": {"name": "r²SCAN", "program": "dft", "known_error": "On compounds other than oxides and halides in our tests, it missed measured formation enthalpies by 0.06 eV per atom and volumes by 1.6% on average. Its competing phases and elements may have used any of our builds. Put on one zero, their energies agreed within 0.13 meV per atom in nine of ten, but about one magnetic run in fifty ended in another state."}, "notes": ["A learned potential took the relaxation's first steps, and DFT finished it. No distortion of lower symmetry was looked for, except any that an order of spins or orbitals brings, so the crystal may be unstable against one.", "The hull is built from a list of measured and predicted phases of these elements, in the same method. Most of those were relaxed by a learned potential and then loosely by DFT, which in a few left the potential's cell as it was.", "A label such as B1 counts that element's sites, in the structure's order.", "Our list of phases has no other structure of this formula, so none was compared.", "The gap in r²SCAN is typically 20 to 30% too narrow, by our tests."], "structure": {"cell": {"a": 6.141, "b": 6.246, "c": 6.328, "alpha": 102.12, "beta": 98.9, "gamma": 100.71}, "sites": [["Ba", "1a", 0, 0, 0], ["Si", "1a", 0.4552, 0.2033, 0.5976], ["B", "1a", 0.1884, 0.609, 0.4348], ["B", "1a", 0.6118, 0.468, 0.195], ["Se", "1a", 0.1268, 0.3177, 0.5481], ["Se", "1a", 0.3087, 0.5653, 0.1497], ["Se", "1a", 0.3971, 0.8675, 0.696], ["Se", "1a", 0.5681, 0.1563, 0.2666], ["Se", "1a", 0.7277, 0.4254, 0.895], ["Se", "1a", 0.8834, 0.7137, 0.3986]], "relaxed_in": "r²SCAN", "before_relaxation": {"source": "a guess, made by putting other elements into another crystal's structure, and relaxing or resizing it with learned potentials", "space_group": "P1", "cell": {"a": 6.133, "b": 6.235, "c": 6.329, "alpha": 102.05, "beta": 98.92, "gamma": 100.63}, "sites": [["Ba", "1a", 0, 0, 0], ["Si", "1a", 0.4578, 0.2023, 0.5981], ["B", "1a", 0.1896, 0.6082, 0.4366], ["B", "1a", 0.6117, 0.4692, 0.1963], ["Se", "1a", 0.1273, 0.3155, 0.5486], ["Se", "1a", 0.3078, 0.5655, 0.1501], ["Se", "1a", 0.399, 0.8669, 0.699], ["Se", "1a", 0.5673, 0.1544, 0.2653], ["Se", "1a", 0.7293, 0.4266, 0.8953], ["Se", "1a", 0.8837, 0.7145, 0.4006]]}}, "values": {"formation_energy_eV_per_atom": -0.773, "energy_above_hull_meV_per_atom": 10, "cohesive_energy_eV_per_atom": 4.2, "band_gap_eV": 2.65, "gap_is_direct": false, "least_direct_gap_eV": 2.78, "density_g_per_cm3": 4.8, "volume_Å3_per_atom": 22.84, "magnetic_order": "none", "dimensions_of_bonding": 3, "is_polar": true, "nearest_neighbours_Å": {"B–Se": 2.04, "Si–Se": 2.26, "Ba–Se": 3.44}, "neighbours": {"Ba": "12 Se at 3.44 to 3.90 Å [BaSe₁₂ cuboctahedron]", "Si": "4 Se (1 at 2.26, 2 at 2.29 and 1 at 2.31 Å) [SiSe₄ tetrahedron, angles 101 to 115°]", "B1 and B2": "4 Se at 2.04 to 2.11 Å", "Se1, Se3, Se4 and Se5": "1 B at 2.07 to 2.11 Å, 1 Si at 2.26 to 2.31 Å (B–Se–Si 106 to 113°) and 2 Ba at 3.44 to 3.90 Å", "Se2 and Se6": "2 B at 2.04 to 2.09 Å (111 to 114° apart) and 2 Ba at 3.47 to 3.78 Å"}, "shortest_distances_of_other_pairs_Å": {"Ba–B": 4.05}, "lowest_mixture_of_other_formulas": [{"formula": "Ba2SiSe4", "space_group": "P2_1/m", "share_of_atoms": 0.35, "formation_energy_eV_per_atom": -1.711, "structure_is_from": "the Materials Project"}, {"formula": "BSe2", "space_group": "P2_1/c", "share_of_atoms": 0.3, "formation_energy_eV_per_atom": -0.194, "structure_is_from": "the Materials Project"}, {"formula": "BSe", "space_group": "C2/m", "share_of_atoms": 0.2, "formation_energy_eV_per_atom": -0.238, "structure_is_from": "our own calculations"}, {"formula": "SiSe2", "space_group": "P2_1/c", "share_of_atoms": 0.15, "formation_energy_eV_per_atom": -0.526, "structure_is_by_analogy": true}], "energy_above_that_mixture_meV_per_atom": 10}, "notes_on_the_results": {"notes": ["Through its 12 Se, Ba shares edges with 6 Ba, 3 Si and 6 B, and corners with 2 Si and 4 B. Through its 4 Se, Si shares edges with 3 Ba, and corners with 2 Ba and 4 B. Through its 4 Se, each B shares edges with 3 Ba, and corners with 2 Ba, 2 Si and 2 B (B–Se–B 111 to 114°).", "The formation energy is relative to bcc Ba, diamond Si, α-rhombohedral B and trigonal Se.", "The SiSe₂ in the mixture lies 9 meV per atom below a measured form, which is in space group Ibam (COD 2107125).", "The relaxed crystal is itself among the listed phases, one built by analogy with a form of BaGa₂SiSe₆.", "No moments survive from a start with parallel spins.", "The band gap is indirect, from a point near k = (−0.3, 0.07, 0.27) to the zone-boundary point k = (0, 0.5, −0.5). The least direct gap lies at the zone-boundary point k = (0.5, 0, −0.5). Here k is in the reciprocal axes of the conventional cell."]}, "run_times": {"relaxation_and_ground_state": ["The learned potential PET-MAD, first guess at the structure, which DFT may not use (10 atoms): 10 s on 4 vCPUs (AMD EPYC).", "r²SCAN single point (10 atoms, 48 k-points, spin-polarised): 27 s on 4 vCPUs (AMD EPYC).", "r²SCAN single point (10 atoms, 180 k-points): 15 s on 16 vCPUs (AMD EPYC).", "r²SCAN relaxation (10 atoms, 48 k-points, 5 steps): 11 s on 16 vCPUs (AMD EPYC).", "r²SCAN single point with band energies, 2 runs (10 atoms, 48 k-points): 13 s (bands at 81 k-points) and 22 s (bands at 189 k-points) on 16 vCPUs (AMD EPYC).", "r²SCAN single point with band energies, 2 runs (10 atoms, 48 k-points, bands at 15 k-points): 15 to 17 s each on 4 vCPUs (AMD EPYC).", "Together these used 21 vCPU-minutes."]}}